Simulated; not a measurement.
{"material": "amorphous Ba₀.₇Nb₀.₃O₁.₄₅ on GaN", "family": "amorphous insulators on GaN and silicon carbide", "design": {"channel": "GaN", "host": "Ba", "guest": "Nb", "share": 0.3, "nitrogen": 0}, "what": "one cell of amorphous Ba₀.₇Nb₀.₃O₁.₄₅", "formula": "Ba28Nb12O58", "method": "Quenched from the melt with the learned potential PET-MAD, which also gave the vibrations, and relaxed with its cell in r²SCAN (our DFT code). The gap with vibrations is from one snapshot, so its difference from the gap at rest is noisy. A gap is at Γ. It passes over one filled level for every 20 anions, and up to as many empty ones that are spread over fewer than ten atoms. Our DFT code is version 0.2.0, and VASP is version 6.6.1, in our patched build r10. PET-MAD gives forces in two ways, as the gradient of its energy and by a quicker direct prediction, which needn't agree with it. This cell was quenched with the gradient, and the glasses in the method's own check against measurements with the direct forces. The optical permittivity is from r²SCAN in VASP.", "check_against_measurements": {"summary": "Barriers for holes were compared with 18 photoemission values from three groups, mostly of simple oxides on GaN. A change of insulator within one group's values was 0.63 eV off, against 1.03 eV for predicting no change, but among the metal oxides alone it was hardly better than predicting no change. Barriers for electrons failed the same check (1.6 eV off, no better than no change), and oxynitrides, the interface's own dipole and the other properties are unchecked.", "properties": {"barrier for holes": {"bar": "missed, with an error in a change of 0.63 eV, where 0.5 was allowed and predicting no change gives 1.03", "least_change_taken_as_resolved": "0.65 eV"}}, "failed": {"barrier for electrons": "an error in a change of 1.63 eV, against a bar of 0.50 and 1.60 for predicting no change"}}, "known_limit": "Against 12 measured cases on GaN and SiC, ten of this method's conduction edges were within about 0.8 eV, as often high as low. MgO's was about 3 eV too low, and that of an oxide of Al and Ti 1.5 eV too high. So a change in the barrier for electrons between insulators was no better than predicting none.", "caveats": ["By our own rule, a cell is partly crystallised if its cations' strongest Bragg peak is over half a perfect crystal's. Glassy ones have 0.15 to 0.4 of it, and some lie between.", "The hybrid's gaps of these glasses can miss those of real films by about 2 eV either way. Silica's is 9.9 eV against a measured 8.9 (Afanas'ev and Stesmans, 2000), and MgO's barriers on GaN are 2.3 eV for holes and 0.1 for electrons, against a measured 1.2 and 2.8 (Supardan and colleagues, 2019)."], "quench_ps": 13.8, "partly_crystallised": false, "density_g_cm3": 4.874, "optical_permittivity_zz": 3.325, "gap_ev": {"r2scan": 3.272, "hse06": 4.182, "dielectric_dependent_pbe0": 5.329, "dielectric_dependent_pbe0_with_vibrations": 5.189}, "cations": {"Ba": {"anions_around": 5.929, "median_bond_angstrom": 2.742}, "Nb": {"anions_around": 4.417, "median_bond_angstrom": 1.863}}, "largest_force_left_ev_angstrom": 0.038, "structure_from_learned_potential": {"lattice_angstrom": [[12.634, 0.0, 0.0], [0.0, 12.634, 0.0], [0.0, 0.0, 12.634]], "sites_fractional": [["Ba", 0.7694, 0.5488, 0.9292], ["O", 0.8657, 0.9042, 0.0226], ["O", 0.6123, 0.1857, 0.4159], ["Nb", 0.8565, 0.9855, 0.1451], ["Ba", 0.6545, 0.8304, 0.0307], ["Ba", 0.07, 0.4789, 0.0878], ["Nb", 0.68, 0.2947, 0.343], ["Ba", 0.2946, 0.8709, 0.0345], ["O", 0.453, 0.2925, 0.0122], ["O", 0.9231, 0.4032, 0.9794], ["O", 0.2784, 0.2116, 0.2373], ["Ba", 0.4704, 0.4518, 0.1123], ["O", 0.7397, 0.9164, 0.4953], ["Nb", 0.4342, 0.7245, 0.5624], ["O", 0.0769, 0.302, 0.2647], ["Ba", 0.9882, 0.3665, 0.7955], ["Ba", 0.9386, 0.4219, 0.4137], ["O", 0.4681, 0.8723, 0.9312], ["Ba", 0.9877, 0.0278, 0.8873], ["Nb", 0.4884, 0.7072, 0.2099], ["O", 0.4086, 0.0506, 0.37], ["O", 0.6432, 0.3051, 0.1992], ["Nb", 0.3404, 0.0782, 0.2415], ["O", 0.4941, 0.5849, 0.2883], ["Nb", 0.9476, 0.6349, 0.6706], ["Ba", 0.603, 0.9772, 0.3475], ["O", 0.6935, 0.7337, 0.8645], ["O", 0.1256, 0.8826, 0.9116], ["Ba", 0.5074, 0.6652, 0.8423], ["Ba", 0.7675, 0.8376, 0.7161], ["Ba", 0.9887, 0.7429, 0.9525], ["O", 0.3513, 0.1511, 0.8383], ["Nb", 0.2247, 0.1306, 0.7644], ["O", 0.7143, 0.021, 0.1648], ["Ba", 0.6878, 0.7194, 0.4417], ["Ba", 0.1754, 0.4959, 0.5712], ["O", 0.6155, 0.4828, 0.8242], ["Ba", 0.9518, 0.8442, 0.4623], ["O", 0.1967, 0.1202, 0.4682], ["O", 0.4846, 0.825, 0.47], ["Ba", 0.468, 0.3419, 0.8106], ["O", 0.8648, 0.6805, 0.3503], ["O", 0.9799, 0.081, 0.4855], ["O", 0.1716, 0.414, 0.9044], ["O", 0.0691, 0.6772, 0.5933], ["Nb", 0.244, 0.5412, 0.8857], ["Ba", 0.2826, 0.9351, 0.4886], ["O", 0.6699, 0.4217, 0.4164], ["O", 0.232, 0.9864, 0.2145], ["O", 0.7882, 0.2779, 0.7215], ["O", 0.8209, 0.2573, 0.3499], ["O", 0.502, 0.3546, 0.6077], ["Ba", 0.4638, 0.9831, 0.7827], ["O", 0.3537, 0.7658, 0.2102], ["Ba", 0.6833, 0.4501, 0.6441], ["Ba", 0.5834, 0.1571, 0.0471], ["O", 0.9128, 0.929, 0.2665], ["O", 0.3821, 0.5153, 0.9265], ["O", 0.7959, 0.6777, 0.1037], ["O", 0.3949, 0.7934, 0.6859], ["O", 0.9647, 0.4919, 0.617], ["O", 0.5467, 0.632, 0.5862], ["O", 0.0682, 0.0976, 0.6932], ["O", 0.8913, 0.4896, 0.2138], ["O", 0.7915, 0.0459, 0.7445], ["Ba", 0.7889, 0.1072, 0.5348], ["O", 0.1381, 0.4901, 0.3572], ["Ba", 0.0665, 0.0823, 0.2937], ["Ba", 0.4632, 0.4751, 0.4558], ["O", 0.3249, 0.6489, 0.4984], ["Ba", 0.1731, 0.8045, 0.7324], ["O", 0.793, 0.1748, 0.9448], ["Ba", 0.8569, 0.2877, 0.1184], ["O", 0.5955, 0.1581, 0.8243], ["O", 0.5979, 0.7972, 0.2494], ["O", 0.9432, 0.5789, 0.8122], ["Ba", 0.3943, 0.2094, 0.5211], ["O", 0.1376, 0.1612, 0.8825], ["O", 0.5193, 0.6633, 0.0737], ["Nb", 0.2055, 0.3685, 0.2993], ["O", 0.8168, 0.6684, 0.6047], ["O", 0.1788, 0.6388, 0.9728], ["O", 0.1348, 0.8572, 0.4084], ["O", 0.9451, 0.0999, 0.1202], ["Nb", 0.8856, 0.6364, 0.2112], ["O", 0.0215, 0.6702, 0.1656], ["O", 0.2692, 0.0001, 0.7005], ["Ba", 0.2652, 0.2478, 0.0202], ["O", 0.2628, 0.423, 0.1746], ["O", 0.3003, 0.3547, 0.416], ["Ba", 0.1873, 0.6985, 0.3122], ["O", 0.2295, 0.2358, 0.6608], ["O", 0.429, 0.0554, 0.1293], ["Nb", 0.0851, 0.1591, 0.5573], ["O", 0.2448, 0.5894, 0.7475], ["O", 0.9564, 0.7834, 0.7415], ["Nb", 0.7411, 0.1686, 0.809], ["O", 0.0439, 0.2972, 0.5432]]}, "structure_after_r2scan": {"lattice_angstrom": [[12.952, 0.339, -0.14], [0.339, 12.947, -0.63], [-0.14, -0.63, 12.003]], "sites_fractional": [["Ba", 0.7882, 0.5545, 0.9421], ["O", 0.8595, 0.9027, 0.9795], ["O", 0.6635, 0.1879, 0.4249], ["Nb", 0.8561, 0.9857, 0.1138], ["Ba", 0.6328, 0.8309, 0.033], ["Ba", 0.0606, 0.4754, 0.0748], ["Nb", 0.7091, 0.3023, 0.3615], ["Ba", 0.2886, 0.8344, 0.045], ["O", 0.4817, 0.2973, 0.0122], ["O", 0.9262, 0.3843, 0.9568], ["O", 0.2502, 0.2148, 0.209], ["Ba", 0.5381, 0.4703, 0.0822], ["O", 0.7551, 0.9288, 0.4995], ["Nb", 0.4323, 0.7162, 0.5483], ["O", 0.0682, 0.3248, 0.2374], ["Ba", 0.008, 0.3633, 0.7737], ["Ba", 0.9458, 0.452, 0.4282], ["O", 0.4489, 0.8337, 0.9348], ["Ba", 0.0202, 0.029, 0.8741], ["Nb", 0.4828, 0.7257, 0.2448], ["O", 0.4242, 0.0815, 0.3292], ["O", 0.6405, 0.3213, 0.2265], ["Nb", 0.326, 0.0887, 0.2134], ["O", 0.5257, 0.6112, 0.318], ["Nb", 0.9419, 0.6212, 0.6882], ["Ba", 0.619, 0.9934, 0.3575], ["O", 0.6844, 0.7091, 0.8571], ["O", 0.1402, 0.8738, 0.9026], ["Ba", 0.4954, 0.6544, 0.8378], ["Ba", 0.7756, 0.8384, 0.7578], ["Ba", 0.0141, 0.7527, 0.9641], ["O", 0.3627, 0.1749, 0.7938], ["Nb", 0.2283, 0.1444, 0.7477], ["O", 0.7202, 0.0101, 0.1634], ["Ba", 0.6907, 0.7343, 0.4573], ["Ba", 0.2304, 0.4635, 0.5861], ["O", 0.6226, 0.4794, 0.8785], ["Ba", 0.9566, 0.8769, 0.4272], ["O", 0.1944, 0.126, 0.4428], ["O", 0.4741, 0.8137, 0.4575], ["Ba", 0.5086, 0.332, 0.8011], ["O", 0.8645, 0.6991, 0.3627], ["O", 0.9839, 0.0898, 0.461], ["O", 0.1768, 0.4267, 0.8883], ["O", 0.0553, 0.5972, 0.5974], ["Nb", 0.2535, 0.5456, 0.8987], ["Ba", 0.2821, 0.932, 0.4363], ["O", 0.6883, 0.4218, 0.4583], ["O", 0.2306, 0.9895, 0.2197], ["O", 0.6448, 0.1731, 0.7202], ["O", 0.8468, 0.283, 0.3315], ["O", 0.4331, 0.3863, 0.6082], ["Ba", 0.43, 0.9648, 0.8096], ["O", 0.3435, 0.7741, 0.2593], ["Ba", 0.6963, 0.5124, 0.6643], ["Ba", 0.5723, 0.158, 0.0966], ["O", 0.9414, 0.9339, 0.2213], ["O", 0.3872, 0.5023, 0.9314], ["O", 0.7974, 0.7081, 0.1095], ["O", 0.3823, 0.7898, 0.6755], ["O", 0.8878, 0.4775, 0.6531], ["O", 0.55, 0.6395, 0.5881], ["O", 0.0589, 0.1335, 0.6851], ["O", 0.8712, 0.5088, 0.1917], ["O", 0.8287, 0.0509, 0.775], ["Ba", 0.8051, 0.1104, 0.5692], ["O", 0.141, 0.4837, 0.3818], ["Ba", 0.0567, 0.1236, 0.2585], ["Ba", 0.4761, 0.4578, 0.4311], ["O", 0.336, 0.6225, 0.4886], ["Ba", 0.167, 0.782, 0.6885], ["O", 0.7179, 0.1988, 0.9629], ["Ba", 0.8471, 0.2988, 0.101], ["O", 0.6262, 0.0009, 0.8734], ["O", 0.5879, 0.8195, 0.2551], ["O", 0.9677, 0.5842, 0.8376], ["Ba", 0.3822, 0.2114, 0.5252], ["O", 0.1653, 0.1606, 0.8865], ["O", 0.4942, 0.6771, 0.0963], ["Nb", 0.2004, 0.3703, 0.2899], ["O", 0.8094, 0.6681, 0.6228], ["O", 0.1965, 0.64, 0.009], ["O", 0.1432, 0.8186, 0.4648], ["O", 0.9246, 0.1029, 0.0843], ["Nb", 0.8828, 0.6511, 0.2136], ["O", 0.0189, 0.6676, 0.1778], ["O", 0.2545, 0.0105, 0.6801], ["Ba", 0.2957, 0.279, 0.005], ["O", 0.2503, 0.4368, 0.1764], ["O", 0.3067, 0.3438, 0.3979], ["Ba", 0.1909, 0.664, 0.3252], ["O", 0.2114, 0.2481, 0.6443], ["O", 0.3893, 0.0667, 0.0777], ["Nb", 0.0847, 0.1719, 0.5396], ["O", 0.2577, 0.6049, 0.7657], ["O", 0.9658, 0.767, 0.7434], ["Nb", 0.7052, 0.1078, 0.8361], ["O", 0.0362, 0.3055, 0.5268]]}, "run_times": ["r²SCAN and HSE06 on the channel's crystal in our DFT code (4 atoms): 11 s on 16 vCPUs (Intel Xeon).", "melt and quench of the insulator on the channel with PET-MAD, 10 runs (275 atoms): 850 to 1,820 s each on 16 vCPUs (AMD EPYC, Intel Xeon).", "r²SCAN relaxation of the stack in our DFT code, 10 runs (365 atoms): 582 to 1,491 s each on 16 vCPUs (Intel Xeon).", "melt, quench and vibrations of the glass with PET-MAD, on its energy's gradient, 6 runs (98 atoms): 3,150 to 3,207 s each on 4 vCPUs (AMD EPYC).", "r²SCAN relaxation of the glass in our DFT code, 6 runs (98 atoms): 204 to 1,724 s each on 16 vCPUs (AMD EPYC, Intel Xeon).", "levels of the glass in our DFT code, once with HSE06 and twice with dielectric-dependent PBE0, 6 runs (98 atoms): 315 to 593 s each on 16 vCPUs (AMD EPYC)."]}